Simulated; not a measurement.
{"formula": "Ti2TlC", "space_group": "P6_3/mmc", "property": "surface energy and work function", "of": {"face": "(0 0 0 1)", "terminations": ["Ti, with C at 1.10 Å beneath it as cut", "Tl, with Ti at 2.43 Å beneath it as cut"]}, "method": {"name": "r²SCAN on a slab", "program": "dft", "known_error": "In our r²SCAN tests, work functions were 0.2 eV too low on average and up to 0.7 (37 faces of 16 crystals), and five elements' mean surface energies within 21% of measurement; compounds' are untested."}, "notes": ["The surface stress is rough: in our test on one face of a metal, it went from 0.8 to 1.9 N/m with the mesh and the thickness.", "The cut breaks 34.7 Ti–Tl (3.04 Å) bonds per nm², for the two new faces together.", "The slab's two sides differ, so its energy and stress are their means, and any pair of numbers is in the order of the terminations.", "The slab is bare and stoichiometric. A learned potential (PET-OMat) chose its cut and starting positions, from which r²SCAN relaxed it, with its middle held. A reconstruction may have been missed, and no other thickness was tried.", "The values leave out spin–orbit coupling."], "structure": {"cell": {"a": 3.161, "c": 14.119}, "sites": [["Ti", "4f", "1/3", "2/3", 0.5777], ["Tl", "2c", "1/3", "2/3", 0.25], ["C", "2a", 0, 0, 0]], "relaxed_in": "r²SCAN", "starting_structure": "a calculated one from the Materials Project", "slab": {"atoms": 8, "thickness_A": 14.1, "surface_cell": {"a": 3.16, "b": 3.16, "gamma": 120.0}}}, "values": {"mean_surface_energy_J_per_m2": 1.83, "work_function_eV": [4.63, 4.3], "mean_tensile_surface_stress_averaged_over_directions_N_per_m": 1.8, "outer_atoms_move_out_from_slab_middle_A": [{"Ti": -0.01}, {"Tl": 0.07}]}, "ground_state": {"method": "r²SCAN", "program": "dft", "energy_above_hull_meV_per_atom": 0, "magnetic_order": "none"}, "notes_on_the_results": {"notes": ["Another cut of this face gives 1.75 J/m²."]}, "run_times": {"this_property": ["The learned potential PET-OMat, first guess at the structure, which DFT may not use (8 atoms): 7 s on 4 vCPUs (AMD EPYC).", "The learned potential PET-OMat, screening and relaxations of candidate slabs, 3 runs (at most 112 atoms): from 45 s (1 face) to 4.5 min (13 faces) on 16 vCPUs, summing to 6.2 min.", "r²SCAN relaxation in a fixed cell, 2 runs (cell with vacuum): 25 s (8 atoms, 144 k-points, 4 steps) and 67 s (16 atoms, 84 k-points, 6 steps) on 4 vCPUs.", "r²SCAN single point, 6 runs: from 19 s (8 atoms, 1,620 k-points) to 2.5 min (8 atoms, 1,800 k-points) on 4 vCPUs, summing to 6.8 min.", "r²SCAN relaxation in a fixed cell, 2 runs (32 atoms, 36 k-points, cell with vacuum): 45 s (5 steps) and 1.8 min (6 steps) on 16 vCPUs.", "r²SCAN single point, 2 runs (32 atoms, 72 k-points, cell with vacuum): 49 to 77 s each on 16 vCPUs (AMD EPYC).", "Together these used 3.4 vCPU-hours.", "These runs were for 4 cuts of its faces together."]}}